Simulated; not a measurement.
{"formula": "ZrTi2O6", "space_group": "P1", "property": "effective masses", "method": {"name": "r²SCAN without spin–orbit coupling or phonons, as the bare bands' conductivity masses, averaged over each edge's carriers at 300 K", "program": "The DFT code and BoltzTraP2 26.3.1"}, "notes": ["A carrier's mass is the harmonic mean over directions.", "The distance to the next band is the least at one k-point, among the states within 0.1 eV of the edge.", "A density-of-states mass gives the effective density of states at 300 K, and can lie under the conductivity mass where a band isn't parabolic.", "Values are capped at 50 mₑ. A heavier mass is only rough, and the interpolation's noise can make it far too light.", "Coordinates of k are in the reciprocal axes of the conventional cell.", "The remaining notes are on the crystal's structure and ground state.", "In a wide-gap oxide of Ti, V, Nb, Ta, Mo or W, the gap in r²SCAN is typically 0 to 15% below the measured edge of absorption, by our tests."], "caution": "Some of these results are doubtful; see the notes after them.", "structure": {"cell": {"a": 4.721, "b": 5.544, "c": 15.002, "alpha": 89.94, "beta": 88.8, "gamma": 89.93}, "sites": [["Zr", "1a", 0, 0, 0], ["Zr", "1a", 0.0108, 0.9789, 0.3289], ["Zr", "1a", 0.4954, 0.1112, 0.5041], ["Zr", "1a", 0.9803, 0.595, 0.8342], ["Ti", "1a", 0.4764, 0.489, 0.664], ["Ti", "1a", 0.5022, 0.4764, 0.3324], ["Ti", "1a", 0.4988, 0.4731, 1.0024], ["Ti", "1a", 0.4814, 0.123, 0.8305], ["Ti", "1a", 0.5136, 0.1151, 0.1677], ["Ti", "1a", 0.9873, 0.6203, 0.5009], ["Ti", "1a", 1.0081, 0.6047, 0.1646], ["Ti", "1a", 0.9811, 0.9838, 0.6707], ["O", "1a", 0.186, 0.9127, 0.5623], ["O", "1a", 0.2023, 0.6887, 0.7183], ["O", "1a", 0.2315, 0.6754, 0.0566], ["O", "1a", 0.2268, 0.9047, 0.8852], ["O", "1a", 0.2505, 0.9011, 0.2165], ["O", "1a", 0.2469, 0.6807, 0.3939], ["O", "1a", 0.226, 0.1918, 0.7287], ["O", "1a", 0.2728, 0.4139, 0.2248], ["O", "1a", 0.2549, 0.421, 0.5584], ["O", "1a", 0.2598, 0.3918, 0.9027], ["O", "1a", 0.29, 0.1973, 0.3887], ["O", "1a", 0.309, 0.1849, 0.0624], ["O", "1a", 0.6663, 0.4175, 0.7723], ["O", "1a", 0.7154, 0.1908, 0.2729], ["O", "1a", 0.7207, 0.2028, 0.9309], ["O", "1a", 0.713, 0.1907, 0.6181], ["O", "1a", 0.7413, 0.4151, 0.4414], ["O", "1a", 0.7562, 0.4023, 0.1044], ["O", "1a", 0.7387, 0.686, 0.6071], ["O", "1a", 0.7535, 0.6922, 0.949], ["O", "1a", 0.7458, 0.9162, 0.7766], ["O", "1a", 0.7807, 0.9062, 0.117], ["O", "1a", 0.7817, 0.6683, 0.2739], ["O", "1a", 0.7845, 0.8968, 0.443]], "relaxed_in": "r²SCAN", "starting_structure": "a calculated one from the Materials Project"}, "values": {"electron_mass_mₑ": 8.7, "electron_masses_by_direction_mₑ": {"along a": 3.1, "at 4° from the normal to the ac plane": "over 50", "at 4° from the normal to the ab plane": "over 50"}, "electron_density_of_states_mass_mₑ": 8.5, "effective_density_of_conduction_states_at_300_K_per_cm3": 6.2e+20, "conduction_bottom_at": "zone-boundary point k = (0, 0, 0.5)", "distance_to_the_next_conduction_band_eV": 0.05, "hole_mass_mₑ": 3.4, "hole_masses_by_direction_mₑ": {"at 11° from the normal to the bc plane": 2.0, "at 16° from b": 4.5, "at 12° from the normal to the ab plane": 6.5}, "hole_density_of_states_mass_mₑ": 3.1, "effective_density_of_valence_states_at_300_K_per_cm3": 1.4e+20, "valence_top_at": "Γ", "distance_to_the_next_valence_band_eV": 0.03}, "ground_state": {"method": "r²SCAN", "program": "dft", "energy_above_hull_meV_per_atom": 32, "magnetic_order": "none"}, "notes_on_the_results": {"notes": ["The conduction band comes within 0.02 eV of its bottom at Γ too.", "Electrons, whose edge lies at the zone-boundary point k = (0, 0, 0.5): 3.13 mₑ along a, 68 at 4° from the normal to the ac plane and 89 at 4° from the normal to the ab plane, with a harmonic mean of 8.68. Their band comes within 0.02 eV of that edge at Γ, where the gap counts as direct. Their density-of-states mass, with all bands and valleys, is 8.46 mₑ. At the edge's own wavevector, the next band lies 0.06 eV higher. Among the states within 0.1 eV of the edge, that vertical distance falls to about 0.05 eV."], "on_the_method": {"known_error": "We have no test on bands as narrow as its electrons' and holes', whose masses depend strongly on the functional, and whose real carriers often hop as small polarons."}}, "run_times": {"this_property": ["r²SCAN single point with band energies, 6 runs (36 atoms, 24 k-points): from 15 s (bands at 1 k-point) to 2.1 min (bands at 283 k-points) on 16 vCPUs (AMD EPYC), summing to 7.9 min.", "BoltzTraP2, band interpolation and Boltzmann transport (36 atoms, 18 bands, 482 irreducible k-points): 7 s on 4 vCPUs (AMD EPYC).", "Together these used 2.1 vCPU-hours."]}}